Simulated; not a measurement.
{"formula": "MgMn5Se6", "space_group": "C2/m", "property": "electronic permittivity and Born charges", "method": {"name": "HSE06 perturbation theory, with the ions held, on the structure from r²SCAN, in its magnetic order and averaged over that order's domains", "program": "dft", "known_error": "In our tests of HSE06 on 15 magnetic insulators, beside four in which it gave no value or didn't finish, the electronic permittivity was typically 6% from the measured one, and no crystal's mean error was much over 10%, except in two compounds of Eu, whose values were 20 and 51% too high."}, "notes": ["The indices and the reflectance, at normal incidence, hold well below the gap and above the vibrations, and the polarisability is by Clausius and Mossotti's relation. A single permittivity is a mean over directions, and the single index and the reflectance follow from the mean electronic permittivity. The principal indices are listed lowest first, and the birefringence is their spread.", "Tensors have x along a and y in the plane of a and b, and a Born tensor is that of the atom at its site's listed position, with a row for each direction of the field. An element's sites are numbered in the structure's order.", "The structure's stability wasn't tested in HSE06.", "The remaining notes are on the crystal's structure and ground state.", "r²SCAN can choose the wrong magnetic order, or give one to a crystal that really has none."], "caution": "Some of these results are doubtful; see the notes after them.", "values": {"electronic_permittivity": 7.67, "refractive_index": 2.77, "principal_refractive_indices": [2.762, 2.771, 2.777], "birefringence": 0.016, "reflectance_below_the_gap": 0.22, "electronic_polarisability_Å3_per_formula_unit": 39.6, "electronic_permittivity_tensor": [[7.69, 0, 0.02], [0, 7.63, 0], [0.02, 0, 7.7]], "born_charges_e": [{"site": "Mg", "mean": 2.56, "tensor": [[2.55, 0, 0], [0, 2.56, 0], [0, 0, 2.58]]}, {"site": "Mn1", "mean": 2.68, "tensor": [[2.64, 0, 0.02], [0, 2.78, 0], [0.02, 0, 2.62]]}, {"site": "Mn2", "mean": 2.7, "tensor": [[2.66, 0, 0.02], [0, 2.6, 0], [0.01, 0, 2.83]]}, {"site": "Mn3", "mean": 2.67, "tensor": [[2.77, 0, 0.03], [0, 2.61, 0], [0.03, 0, 2.63]]}, {"site": "Se1", "mean": -2.66, "tensor": [[-2.62, 0, -0.11], [0, -2.66, 0], [-0.11, 0, -2.7]]}, {"site": "Se2", "mean": -2.66, "tensor": [[-2.7, 0.07, 0.03], [0.03, -2.61, 0.07], [0.03, 0.07, -2.68]]}]}, "structure": {"cell": {"a": 6.657, "b": 11.522, "c": 6.656, "beta": 109.42}, "sites": [["Mg", "2a", 0, 0, 0], ["Mn", "2d", 0, 0.5, 0.5], ["Mn", "4g", 0, 0.3337, 0], ["Mn", "4h", 0, 0.1671, 0.5], ["Se", "4i", 0.2509, 0, 0.7484], ["Se", "8j", 0.2496, 0.3327, 0.7501]], "relaxed_in": "r²SCAN", "starting_structure": "a calculated one from the Alexandria database"}, "ground_state": {"method": "r²SCAN", "program": "dft", "energy_above_hull_meV_per_atom": 39, "magnetic_order": "antiferromagnetic"}, "notes_on_the_results": {"notes": ["Those differ slightly, which adds to the error of any difference between the runs, and can by itself fail a check.", "The field's first k-mesh was too coarse, so HSE06's response is from a finer one.", "The remaining notes are on the crystal's structure and ground state.", "In its magnetic order, a distortion shifts atoms by up to 0.02 Å, which is averaged out in the structure that is given.", "Without a U, the gap in r²SCAN of a compound with moments on an open d shell can be several times too narrow."]}, "run_times": {"this_property": ["HSE06 single point (24 atoms, 12 k-points, spin-polarised): 2.2 min on 16 vCPUs (Intel Xeon).", "HSE06 DFPT permittivity and Born charges with their ground state (24 atoms, 12 k-points, spin-polarised): 49 min on 32 vCPUs (Intel Xeon).", "PBEsol+U single point (24 atoms, 18 k-points, spin-polarised): 27 s on 4 vCPUs (AMD EPYC).", "PBEsol+U single point (24 atoms, 90 k-points, spin-polarised): 78 s on 16 vCPUs (Intel Xeon).", "PBEsol+U single point with band energies, 3 runs (24 atoms, 90 k-points, spin-polarised): from 86 s (bands at 44 k-points) to 2.0 min (bands at 91 k-points) on 16 vCPUs (Intel Xeon), summing to 5.0 min.", "PBEsol+U DFPT permittivity and Born charges with their ground state (24 atoms, 12 k-points, spin-polarised): 7.9 min on 16 vCPUs (Intel Xeon).", "PBEsol+U DFPT permittivity and Born charges with their ground state (24 atoms, 32 k-points, further k-points of its own for the field's response, spin-polarised): 11 min on 16 vCPUs (Intel Xeon).", "HSE06 DFPT permittivity and Born charges with their ground state (24 atoms, 48 k-points, further k-points of its own for the field's response, spin-polarised): 89 min on 32 vCPUs (Intel Xeon).", "Together these used 81 vCPU-hours."]}}